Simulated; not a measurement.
{"formula": "Li8N2Se", "space_group": "I4_1md", "property": "core-level shift in X-ray photoemission", "of": {"line": "Li 1s", "reference": "lithium, in space group 229"}, "method": {"name": "r²SCAN without spin–orbit coupling, with a core electron taken out of one atom in a supercell of 88 atoms, and the valence electrons relaxed (ΔSCF). Our own script subtracts the reference crystal's result", "program": "VASP 6.6.1, with our DFT code and pydefect 0.10.1 for a charged supercell's images", "known_error": "In our tests on 31 lines of mostly covalent crystals with a gap and no oxygen or halogen, it missed the measured shifts by 0.3 eV on average, usually too high, and by about 0.9 in diamond, AlN and ZnS, while in ionic oxides most shifts were about 1 eV too high."}, "notes": ["The hole leaves the supercell charged. The screening part includes a correction of +0.42 eV for its periodic images, with the electrons' permittivity of 5.0 that our DFT code gives in r²SCAN.", "Counted from the valence band's top, as the known error's measurements of such crystals are too, a shift tells as much of that top as of the atom's charge. Counted from the Fermi level, as most spectra are, the line would lie higher by up to that top's real distance from the conduction band. The top is r²SCAN's, whose error differs between kinds of state, so a small shift between two crystals with unlike tops may be the functional's.", "The sites of Li are numbered as the structure lists them, and a value without a site is the mean over its atoms.", "A positive shift is a higher binding energy than the reference's. The initial-state part is from the level's depth in the ground state, and the screening part is positive where the hole is screened less well than in the reference. Satellites, vibrations and surfaces are left out.", "The level's depth is from the crystal's own cell, and the screening part from two runs of the supercell with the same settings, with the hole and without. There the hole's atom is a species of its own, and the others may have softer PAW files.", "The reference was calculated at its measured structure.", "The remaining notes are on the crystal's structure and ground state.", "The gap in r²SCAN is typically 20 to 30% too narrow, by our tests."], "structure": {"cell": {"a": 7.02, "c": 9.897}, "sites": [["Li", "4a", 0, 0, 0], ["Li", "4a", 0, 0, 0.4229], ["Li", "8b", 0, 0.1533, 0.1935], ["Li", "16c", 0.1881, 0.2353, 0.5584], ["N", "8b", 0, 0.2685, 0.3841], ["Se", "4a", 0, 0, 0.7349]], "relaxed_in": "r²SCAN", "starting_structure": "a calculated one from the Materials Project"}, "values": {"binding_energy_from_the_valence_band_top_eV": 53.73, "binding_energy_shift_eV": -0.97, "initial_state_part_eV": -2.36, "screening_part_eV": 1.38, "binding_energy_from_the_valence_band_top_by_site_eV": {"Li1": 54.17, "Li2": 53.22, "Li3": 52.91, "Li4": 54.15}, "binding_energy_shift_by_site_eV": {"Li1": -0.53, "Li2": -1.48, "Li3": -1.79, "Li4": -0.55}, "initial_state_part_by_site_eV": {"Li1": -1.98, "Li2": -2.88, "Li3": -3.06, "Li4": -1.97}, "screening_part_by_site_eV": {"Li1": 1.45, "Li2": 1.4, "Li3": 1.27, "Li4": 1.42}, "counted_from": "the valence band's top", "reference_counted_from": "the Fermi level"}, "ground_state": {"method": "r²SCAN", "program": "our DFT code", "energy_above_hull_meV_per_atom": 0, "magnetic_order": "none"}, "run_times": {"this_property": ["Our DFT code, r²SCAN DFPT permittivity and Born charges with their ground state (22 atoms, 75 k-points, further k-points of its own for the field's response): 16 s on 16 vCPUs (AMD EPYC).", "pydefect, image-charge correction: 2 s on 4 vCPUs (AMD EPYC).", "Its runs, timed or not, include those on its reference."]}}